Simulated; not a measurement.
{"series": "The Ti vacancy on Ti5Si3 (Mn5Si3 type)", "what_changes": "the face", "about": "These values are gathered from the members' own records, and the series may have further members that aren't given here. A pair of members is compared in the methods that have both. The methods disagree on it if two put it in opposite orders, each by more than any stated margin, and it's otherwise too close to tell if one is within that margin. Signs are counted likewise. A percentage is null where the mean size is within the margin. Agreement between methods doesn't show that they're right.", "quantities": [{"quantity": "its migration barrier in the easiest direction, in eV", "methods_and_checks": ["Plane-wave DFT, on the structures of each member's meta-GGA, which began from a learned potential's search. PBEsol and RPBE are single points. A migration barrier is the highest saddle of the lowest route found on which the defect advances without end, over the lowest form that has the same atoms, which needn't lie on that route. The faces are bare and relaxed, and are ideal cuts unless a note says otherwise. A plane's energy here is the mean of an ideal cut's two sides, so a single face of another plane can be lower. This method missed its lab check. The main method differed from 11 measured barriers of a metal's own adatom, on faces of Al, Cu, Ir, Rh and W, by 22% on average (9 too high), and gave no value for 1 more. Our limit for passing is 20%. Vacancies, formation energies and compounds' faces are unchecked."], "members": [{"member": "(0001)"}, {"member": "(10-10)"}, {"member": "(10-11)"}]}, {"quantity": "its activation energy in the easiest direction, with its effective formation from the bulk at the exact composition, in eV", "methods_and_checks": ["Plane-wave DFT, on the structures of each member's meta-GGA, which began from a learned potential's search. PBEsol and RPBE are single points. A migration barrier is the highest saddle of the lowest route found on which the defect advances without end, over the lowest form that has the same atoms, which needn't lie on that route. The faces are bare and relaxed, and are ideal cuts unless a note says otherwise. A plane's energy here is the mean of an ideal cut's two sides, so a single face of another plane can be lower. This method missed its lab check. The main method differed from 11 measured barriers of a metal's own adatom, on faces of Al, Cu, Ir, Rh and W, by 22% on average (9 too high), and gave no value for 1 more. Our limit for passing is 20%. Vacancies, formation energies and compounds' faces are unchecked."], "members": [{"member": "(0001)"}, {"member": "(10-10)"}, {"member": "(10-11)"}]}]}